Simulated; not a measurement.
{"formula": "CdTeO3", "space_group": "Pnma", "property": "relaxed structure and ground state", "method": {"name": "PBE+D3", "program": "dft", "in_general": "The crystal is relaxed with density functional theory in a plane-wave PAW code, using PBE+D3, with spin. That is PBE, a GGA functional, with the D3(BJ) correction for dispersion forces. DFT starts from a learned potential's guess (PET-MAD or PET-OMat) where that lies near the starting structure, and from the starting structure too where the guess goes far. A few collinear magnetic orders are tried wherever a moment survives, and the relaxation keeps the starting symmetry unless such an order lowers it. All this is at 0 K, for perfectly ordered crystals, without zero-point energy, spin–orbit coupling or a Hubbard U."}, "structure": {"cell": {"a": 7.447, "b": 14.551, "c": 11.106}, "sites": [["Cd", "8d", 0.0392, -0.0003, 0.2323], ["Cd", "8d", 0.2085, 0.1321, 0.9828], ["Te", "4c", 0.1987, 0.25, 0.2361], ["Te", "4c", 0.4292, 0.25, 0.734], ["Te", "8d", 0.185, 0.0868, 0.5007], ["O", "4c", 0.166, 0.25, 0.8544], ["O", "4c", 0.3558, 0.25, 0.1011], ["O", "8d", 0.0022, 0.6489, 0.3359], ["O", "8d", 0.0564, 0.1522, 0.1741], ["O", "8d", 0.0915, 0.6035, 0.0811], ["O", "8d", 0.1324, 0.522, 0.5916], ["O", "8d", 0.2296, 0.5071, 0.8705]], "relaxed_in": "PBE+D3", "starting_structure": "a measured one from the Crystallography Open Database", "before_relaxation": {"space_group": "Pnma", "cell": {"a": 7.458, "b": 14.522, "c": 11.046}, "sites": [["Cd", "8d", 0.0352, 0.0007, 0.2329], ["Cd", "8d", 0.2169, 0.133, 0.98], ["Te", "4c", 0.1909, 0.25, 0.2336], ["Te", "4c", 0.4254, 0.25, 0.7301], ["Te", "8d", 0.194, 0.085, 0.5002], ["O", "4c", 0.16, 0.25, 0.8448], ["O", "4c", 0.3478, 0.25, 0.0982], ["O", "8d", 0.0145, 0.6492, 0.3335], ["O", "8d", 0.0596, 0.1525, 0.1743], ["O", "8d", 0.0875, 0.5951, 0.074], ["O", "8d", 0.1376, 0.5192, 0.5932], ["O", "8d", 0.2314, 0.508, 0.8686]]}}, "values": {"volume_Å3_per_atom": 15.04, "density_g_per_cm3": 6.36, "formation_energy_eV_per_atom": -1.131, "band_gap_eV": 2.63, "least_direct_gap_eV": 2.71, "magnetic_order": "none"}, "measured": ["Measured at 293 K: a = 7.458 Å, b = 14.522 Å and c = 11.046 Å (Poupon et al., Dalton Transactions, 2017; COD 7041643). The relaxed volume is 0.6% larger. In the measured cell, the relaxed fractional coordinates put every atom within 0.15 Å of its measured place."], "notes_on_the_results": {"notes": ["Relaxed CdTeO₃: space group Pnma, 80 atoms in the primitive cell, 15.04 Å³ per atom, 6.36 g/cm³", "Neighbours: Cd1 has 7 O (6 at 2.29 to 2.46 and 1 at 2.92 Å). Cd2 has 7 O at 2.25 to 2.71 Å. Te1 has 3 O at 1.90 Å [TeO₃ trigonal pyramid]. Te2 and Te3 have 4 O (3 at 1.90 to 2.02 and 1 at 2.37 to 2.46 Å). O1 has 2 Te at 2.02 and 2.37 Å and 2 Cd at 2.25 Å. O2, O4 and O5 have 1 Te at 1.90 Å and 2 Cd at 2.29 to 2.43 Å. O3 has 2 Te at 1.92 and 2.46 Å and 2 Cd at 2.46 and 2.71 Å. O6 has 1 Te at 1.92 Å and 3 Cd (1 at 2.33, 1 at 2.36 and 1 at 2.92 Å). O7 has 1 Te at 1.96 Å and 3 Cd (2 at 2.31 and 1 at 2.38 Å). The shortest Cd–Cd distance is 3.43 Å.", "Formation energy: −1.131 eV per atom, from hcp Cd (space group P6_3/mmc), trigonal Te (space group P3_121) and O₂ molecules.", "Magnetism: no moments survive from a start with parallel spins.", "Band gap (PBE+D3): 2.63 eV, indirect, from Γ to a point near k = (0.33, 0, 0). At their nearest, the two edges' k-points lie 0.28 Å⁻¹ apart. The least direct gap is 2.71 eV, at the zone-boundary point k = (0, 0.5, 0.5). Here k is in the reciprocal axes of the conventional cell."]}, "run_times": {"this_calculation": ["The learned potential PET-MAD, first guess at the structure, which DFT may not use (80 atoms): 26 s on 4 vCPUs (AMD EPYC).", "PBE+D3 single point, 2 runs (80 atoms): 22 s (12 k-points, spin-polarised) and 25 s (36 k-points) on 16 vCPUs (AMD EPYC).", "PBE+D3 relaxation (80 atoms, 12 k-points, 7 steps): 33 s on 16 vCPUs (AMD EPYC).", "PBE+D3 single point with band energies, 2 runs (80 atoms, 12 k-points): 43 s (bands at 35 k-points) and 77 s (bands at 53 k-points) on 16 vCPUs (AMD EPYC).", "s-dftd3, D3 dispersion energies at several volumes (80 atoms): 1 s on 4 vCPUs (AMD EPYC).", "Together these used 55 vCPU-minutes."]}}